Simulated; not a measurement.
{"formula": "YbNiAl", "space_group": "P-62m", "property": "optical response and colour of a metal", "method": {"name": "r²SCAN", "program": "dft", "known_error": "In our tests on 21 metals, its reflectance near 633 nm missed the measured one by 4 percentage points in the median, but by 19 to 28 in copper, TiN and AuAl₂, and in an earlier test by 38 in VN."}, "notes": ["The spectrum is that of independent particles, without local fields or spin–orbit coupling. The free electrons' damping isn't calculated, but taken as 0.1 eV. The transitions between bands are smeared by 0.1 eV, and their lifetimes, which would smooth peaks and dips, are left out.", "A reflectance is a flat surface's at normal incidence, and the colour is that of its mirror reflection in daylight. They and ε are means over polarisations. The film is free-standing and has that mean ε, and the sunlight is AM1.5G. The sphere is far smaller than the wavelength, and a value for a range is a mean over photon energy.", "Correlation, which makes the electrons of a narrow f band heavier, is left out, so the real plasma energies are probably lower. r²SCAN misplaces the f levels of Yb, so the transitions from or to them are unreliable.", "The lowest plasmon is taken as the first energy at which ε₁ rises through zero with an ε₂ under 2, or under 5 if that zero is sharp. The strongest peak of energy loss can lie far higher. Over 8 eV ε₁ often grazes zero, so the plasmon can be many eV wide, and another zero could have counted. Its energy hasn't been tested against measurement.", "The remaining notes are on the crystal's structure and ground state.", "r²SCAN binds trivalent Yb too weakly, by about 0.6 eV for each Yb atom beyond its usual error, and divalent YbCl₂ by 0.4, in our tests against measurement. It also puts Yb's filled 4f levels too high, which narrows the gap of a compound of divalent Yb or closes it."], "caution": "The crystal's structure or ground state is in some doubt; see the notes after the results.", "structure": {"cell": {"a": 6.842, "c": 3.886}, "sites": [["Yb", "3f", 0.4173, 0, 0], ["Ni", "1a", 0, 0, 0], ["Ni", "2d", "1/3", "2/3", 0.5], ["Al", "3g", 0.7629, 0, 0.5]], "relaxed_in": "r²SCAN", "starting_structure": "a calculated one from the Materials Project"}, "values": {"unscreened_plasma_energy_of_free_electrons_eV": 3.15, "least_unscreened_plasma_energy_over_polarisations_eV": 2.62, "polarisation_of_plasmon_and_onset": "along c", "lowest_plasmon_eV": 15.33, "interband_onset_eV": null, "reflectance_percent": {"450 nm": 54, "550 nm": 56, "633 nm": 59, "650 nm": 59}, "permittivity_at_633_nm": {"ε1": -5.3, "ε2": 17}, "interband_ε2": {"0.5 eV": 92, "0.75 eV": 67, "1 eV": 44, "1.25 eV": 29, "1.5 eV": 22, "2 eV": 17, "3 eV": 11, "5 eV": 5.3}, "plasmonic_quality_−ε1/ε2_at_633_nm": 0.31, "colour_CIELAB": {"L*": 80, "a*": 0, "b*": 2, "C*": 2}, "sunlight_absorbed_by_an_opaque_piece_percent": 36, "daylight_through_a_10_nm_film_percent": 27, "width_of_hyperbolic_range_eV": 0.0, "absorption_of_a_small_sphere_in_water_um2_per_um3": {"400 to 700 nm": 19, "700 to 1350 nm": 5.1}, "mean_interband_ε2_from_800_to_2500_nm": 48}, "ground_state": {"method": "r²SCAN", "program": "dft", "energy_above_hull_meV_per_atom": 33, "magnetic_order": "none"}, "notes_on_the_results": {"notes": ["The free electrons' plasma energy is 3.15 eV (2.6 across c and 4.0 along c). The plasmon is given for light polarised along c, where the crystal conducts best. That polarisation's ε₁ first rises through zero at 1.64 eV, but with an ε₂ of 15 that is too damped to count as a plasmon. The lowest zero that is sharp, or has little loss, is the plasmon at 15.33 eV.", "For light polarised along c, the ε₂ of the transitions between bands is already over 1 at 0.3 eV, the lowest energy that is looked at, so no onset is given. A clear window, in which it stays under 1 just above the plasmon, is looked for only where the plasmon lies under 5 eV.", "The absorption of a small sphere of it in water has no strong, clear peak between 0.5 and 5 eV, but rises to 92 μm² per μm³ by 5 eV. The sphere's plasmon needs ε₁ near −3.5 and a small ε₂.", "From 1.64 eV to 1.84 eV, ε₁ is negative for one polarisation and positive for another. But to count as hyperbolic it has to be larger in size than ε₂ in both, and no such range is 0.05 eV wide. Within that stretch it comes nearest at 1.72 eV, where ε is −12 + 19i across c and 2.3 + 18i along c.", "The remaining notes are on the crystal's structure and ground state.", "Another structure of this formula, one built by analogy with a form of YbNiGa, in space group Pnma, lies 31 meV per atom below the crystal.", "Spin–orbit coupling takes the ground state's density of states at the Fermi level from 1.10 to 1.69 per eV per atom. So large a change may come from a sharp peak, and is then unreliable."]}, "run_times": {"this_property": ["r²SCAN single point with independent-particle optics (9 atoms, 539 k-points, 77 empty bands): 36 min on 4 vCPUs (AMD EPYC)."]}}